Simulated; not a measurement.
{"formula": "WSi2", "space_group": "P6_222", "property": "surface energy and band edges", "of": {"face": "(1 0 -1 0)", "termination": "half a plane of W, with 2 Si at 0.65 Å beneath it as cut"}, "method": {"name": "r²SCAN on a slab, with HSE06 for the band edges that are marked so", "program": "dft", "known_error": "In our tests on ten faces, ionisation energies were on average 0.4 eV off in HSE06 and 0.8 in r²SCAN, and up to 1.1 and 1.7 too low (MgO), and seven faces' affinities 0.3 and 0.4 eV off on average, and up to 0.9 and 1.2; the surface energy is untested."}, "notes": ["The band edges given are the crystal's own.", "Broken Si–Si bonds may be left dangling, and a face that rebonds can have a far lower energy and other band edges.", "The surface stress is rough: in our test on one face of a metal, it went from 0.8 to 1.9 N/m with the mesh and the thickness.", "The cut leaves half of one plane on each side, and a face that ends in a whole plane can have very different values.", "The cut breaks 29.7 W–Si (2.58 to 2.67 Å), 23.1 Si–Si (2.56 to 2.67 Å) and 6.6 W–W (3.18 Å) bonds per nm², for the two new faces together.", "The slab is bare and stoichiometric. A learned potential (PET-OMat) chose its cut and starting positions, from which r²SCAN relaxed it, with its middle held. A reconstruction may have been missed.", "The values leave out spin–orbit coupling.", "The remaining notes are on the crystal's structure and ground state.", "A real form can lie above another if it is made at high pressure or temperature. DFT can also misrank two forms, as r²SCAN puts rutile above anatase, and hcp Co above bcc.", "In an intermetallic compound, boride, carbide or silicide of a transition metal, the gap in r²SCAN can be too wide as well as too narrow."], "caution": "Some of these results are doubtful; see the notes after them.", "values": {"surface_energy_J_per_m2": 2.42, "ionisation_energy_eV": 3.94, "electron_affinity_eV": 3.82, "ionisation_energy_hse06_eV": 3.99, "electron_affinity_hse06_eV": 3.55, "work_function_eV": 4.29, "gap_at_face_eV": 0.0, "tensile_surface_stress_averaged_over_directions_N_per_m": 2.9, "outer_atoms_move_out_from_slab_middle_A": {"W": -0.28}}, "measured": ["Measured on WSi2 (I4/mmm): work function 4.7 eV (300 K).", "Measured on WSi2 (I4/mmm): work function 4.62 eV."], "structure": {"cell": {"a": 4.58, "c": 6.609}, "sites": [["W", "3c", 0.5, 0, 0], ["Si", "6i", 0.1636, 0.3272, 0]], "relaxed_in": "r²SCAN", "starting_structure": "a calculated one from the Materials Project", "slab": {"atoms": 90, "thickness_A": 19.8, "surface_cell": {"a": 8.04, "b": 8.04, "gamma": 69.4}}}, "ground_state": {"method": "r²SCAN", "program": "dft", "energy_above_hull_meV_per_atom": 72, "magnetic_order": "none"}, "notes_on_the_results": {"notes": ["The face has states of its own at the Fermi level. Moments or a larger reconstruction could open a gap and lower the energy.", "In the slab's middle the Fermi level lies 0.3 eV under the crystal's gap. In a thick crystal, charge would pass between the face and the inside and bend the bands, so the ionisation energy and the affinity may be too low by about as much.", "HSE06 was run on a mesh that is coarse for a slab with no gap, so its band edges are less sure.", "Another cut of this face gives 2.4 J/m², as the mean of its two sides.", "Another cut of this face gives 2.24 J/m², as the mean of its two sides.", "The remaining notes are on the crystal's structure and ground state.", "The crystal lies 72 meV per atom above another structure of this formula, a measured one (COD 1532195) in space group I4/mmm."]}, "run_times": {"this_property": ["The learned potential PET-OMat, first guess at the structure, which DFT may not use (9 atoms): 9 s on 4 vCPUs (AMD EPYC).", "The learned potential PET-OMat, screening and relaxations of candidate slabs, 3 runs (at most 128 atoms): from 36 s (1 face) to 4.1 min (14 faces) on 16 vCPUs, summing to 5.6 min.", "r²SCAN relaxation in a fixed cell, 21 runs (cell with vacuum): from 7 s (18 atoms, 25 k-points, 5 steps) to 3.9 min (72 atoms, 20 k-points, 6 steps) on 16 vCPUs, summing to 27 min.", "r²SCAN single point, 28 runs: from 12 s (27 atoms, 20 k-points, cell with vacuum) to 4.8 min (108 atoms, 42 k-points, cell with vacuum) on 16 vCPUs, summing to 42 min.", "r²SCAN single point, 9 runs: from 11 s (18 atoms, 25 k-points, cell with vacuum) to 5.5 min (18 atoms, 840 k-points) on 4 vCPUs, summing to 9.3 min.", "HSE06 single point with band energies (9 atoms, 144 k-points, bands at 3 k-points): 25 s on 16 vCPUs (AMD EPYC).", "r²SCAN single point with band energies, 2 runs (9 atoms, bands at 1 k-point): 6 s (144 k-points) and 8 s (245 k-points) on 4 vCPUs (AMD EPYC).", "HSE06 single point, 7 runs (cell with vacuum): from 75 s (18 atoms, 25 k-points) to 2.0 h (72 atoms, 9 k-points) on 16 vCPUs, summing to 3.1 h.", "Together these used 70 vCPU-hours.", "These runs were for 7 cuts of its faces together."]}}